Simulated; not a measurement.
{"formula": "Cs3AgMg2Br8", "space_group": "P-3m1", "property": "relaxed structure and formation energy", "method": {"name": "r²SCAN+rVV10", "program": "dft"}, "notes": ["A learned potential took the relaxation's first steps, and DFT finished it. No distortion of lower symmetry was looked for, except any that an order of spins or orbitals brings, so the crystal may be unstable against one.", "The hull is built from a list of measured and predicted phases of these elements, in the same method. Most of those were relaxed by a learned potential and then loosely by DFT, which in a few left the potential's cell as it was.", "In our tests the cohesive energies of 22 transition metals missed by 0.4 eV per atom on average, and a compound carries its elements' errors in proportion.", "A label such as Cs1 counts that element's sites, in the structure's order.", "The formation energy is relative to bcc Cs, fcc Ag, hcp Mg and solid Br₂.", "Our list of phases has no other structure of this formula, so none was compared.", "r²SCAN+rVV10 puts Cu's and Ag's filled d levels too high, so such a compound's gap is typically 1 to 2 eV too narrow, and can close."], "structure": {"cell": {"a": 7.634, "c": 9.975}, "sites": [["Cs", "1a", 0, 0, 0], ["Cs", "2d", "1/3", "2/3", 0.3815], ["Ag", "1b", 0, 0, 0.5], ["Mg", "2d", "1/3", "2/3", 0.7929], ["Br", "2d", "1/3", "2/3", 0.0364], ["Br", "6i", 0.163, 0.837, 0.6854]], "relaxed_in": "r²SCAN+rVV10", "before_relaxation": {"source": "a calculated one from the Alexandria database", "space_group": "P-3m1", "cell": {"a": 7.896, "c": 10.197}, "sites": [["Cs", "1a", 0, 0, 0], ["Cs", "2d", "1/3", "2/3", 0.3679], ["Ag", "1b", 0, 0, 0.5], ["Mg", "2d", "1/3", "2/3", 0.781], ["Br", "2d", "1/3", "2/3", 0.0213], ["Br", "6i", 0.1645, 0.8355, 0.6801]]}}, "values": {"formation_energy_eV_per_atom": -1.662, "energy_above_hull_meV_per_atom": 59, "cohesive_energy_eV_per_atom": 3.16, "band_gap_eV": 3.68, "gap_is_direct": false, "least_direct_gap_eV": 3.71, "density_g_per_cm3": 3.94, "volume_Å3_per_atom": 35.96, "magnetic_order": "none", "dimensions_of_bonding": 3, "is_polar": false, "nearest_neighbours_Å": {"Mg–Br": 2.43, "Ag–Br": 2.84, "Cs–Br": 3.44}, "neighbours": {"Cs1": "12 Br (6 at 3.81 and 6 at 4.42 Å) [distorted CsBr₁₂ icosahedron]", "Cs2": "10 Br (1 at 3.44, 3 at 3.78 and 6 at 3.88 Å)", "Ag": "6 Br at 2.84 Å [AgBr₆ octahedron, angles 82 to 98°]", "Mg": "4 Br (1 at 2.43 and 3 at 2.49 Å) [MgBr₄ tetrahedron, angles 103 to 115°]", "Br1": "1 Mg at 2.43 Å and 4 Cs (1 at 3.44 and 3 at 4.42 Å)", "Br2": "1 Mg at 2.49 Å, 1 Ag at 2.84 Å and 4 Cs (1 at 3.78, 1 at 3.81 and 2 at 3.88 Å)"}, "lowest_mixture_of_other_formulas": [{"formula": "CsMgBr3", "space_group": "P6_3/mmc", "share_of_atoms": 0.714, "formation_energy_eV_per_atom": -1.908, "structure_is_from": "the Materials Project"}, {"formula": "CsAgBr2", "space_group": "Cmcm", "share_of_atoms": 0.286, "formation_energy_eV_per_atom": -1.254, "structure_is_from": "the Materials Project"}], "energy_above_that_mixture_meV_per_atom": 59}, "notes_on_the_results": {"notes": ["Through its 6 Br, Ag shares corners with 6 Mg. Through its 4 Br, Mg shares corners with 3 Ag. That count leaves out Cs.", "No moments survive from a start with parallel spins.", "The band gap is indirect, from A to Γ. The least direct gap lies at Γ."], "on_the_method": {"known_error": "On compounds with a large volume per atom in our tests, it missed measured formation enthalpies by 0.06 eV per atom and volumes by 1.7% on average. Its competing phases and elements may have used any of our builds. Put on one zero, their energies agreed within 0.13 meV per atom in nine of ten, but about one magnetic run in fifty ended in another state."}}, "run_times": {"relaxation_and_ground_state": ["The learned potential PET-MAD, first guess at the structure, which DFT may not use (14 atoms): 9 s on 4 vCPUs (AMD EPYC).", "r²SCAN+rVV10 single point (14 atoms, 18 k-points, spin-polarised): 23 s on 4 vCPUs (Intel Xeon).", "r²SCAN+rVV10 relaxation (14 atoms, 18 k-points, 6 steps): 24 s on 4 vCPUs (Intel Xeon).", "r²SCAN+rVV10 relaxation (14 atoms, 100 k-points, 2 steps): 11 s on 16 vCPUs (Intel Xeon).", "r²SCAN+rVV10 single point with band energies (14 atoms, 18 k-points, bands at 24 k-points): 10 s on 16 vCPUs (Intel Xeon).", "r²SCAN+rVV10 single point with band energies (14 atoms, 18 k-points, bands at 6 k-points): 22 s on 4 vCPUs (Intel Xeon).", "Together these used 11 vCPU-minutes."]}}